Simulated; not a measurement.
{"formula": "Sr2RhPt3As4", "space_group": "P-4m2", "property": "optical response and colour of a metal", "method": {"name": "r²SCAN", "program": "dft", "known_error": "In our tests on 21 metals, its reflectance near 633 nm missed the measured one by 4 percentage points in the median, but by 19 to 28 in copper, TiN and AuAl₂, and in an earlier test by 38 in VN."}, "notes": ["The spectrum is that of independent particles, without local fields or spin–orbit coupling. The free electrons' damping isn't calculated, but taken as 0.1 eV. The transitions between bands are smeared by 0.1 eV, and their lifetimes, which would smooth peaks and dips, are left out.", "A reflectance is a flat surface's at normal incidence, and the colour is that of its mirror reflection in daylight. They and ε are means over polarisations. The film is free-standing and has that mean ε, and the sunlight is AM1.5G. The sphere is far smaller than the wavelength, and a value for a range is a mean over photon energy.", "The lowest plasmon is taken as the first energy at which ε₁ rises through zero with an ε₂ under 2, or under 5 if that zero is sharp. The strongest peak of energy loss can lie far higher. Over 8 eV ε₁ often grazes zero, so the plasmon can be many eV wide, and another zero could have counted. Its energy hasn't been tested against measurement."], "structure": {"cell": {"a": 4.47, "c": 9.883}, "sites": [["Sr", "2g", 0, 0.5, 0.2539], ["Rh", "1a", 0, 0, 0], ["Pt", "1b", 0.5, 0.5, 0], ["Pt", "2g", 0, 0.5, 0.6191], ["As", "1c", 0.5, 0.5, 0.5], ["As", "1d", 0, 0, 0.5], ["As", "2g", 0, 0.5, 0.8752]], "relaxed_in": "r²SCAN", "starting_structure": "a calculated one from the Alexandria database"}, "values": {"unscreened_plasma_energy_of_free_electrons_eV": 4.0, "least_unscreened_plasma_energy_over_polarisations_eV": 2.29, "polarisation_of_plasmon_and_onset": "across c", "lowest_plasmon_eV": 15.28, "interband_onset_eV": null, "reflectance_percent": {"450 nm": 34, "550 nm": 45, "633 nm": 55, "650 nm": 57}, "permittivity_at_633_nm": {"ε1": -4.8, "ε2": 12}, "interband_ε2": {"0.5 eV": 44, "0.75 eV": 30, "1 eV": 24, "1.25 eV": 22, "1.5 eV": 20, "2 eV": 11, "3 eV": 8.2, "5 eV": 6.6}, "plasmonic_quality_−ε1/ε2_at_633_nm": 0.4, "colour_CIELAB": {"L*": 74, "a*": 2, "b*": 13, "C*": 13}, "sunlight_absorbed_by_an_opaque_piece_percent": 45, "daylight_through_a_10_nm_film_percent": 40, "width_of_hyperbolic_range_eV": 0.0, "absorption_of_a_small_sphere_in_water_um2_per_um3": {"400 to 700 nm": 24, "700 to 1350 nm": 6.5}, "mean_interband_ε2_from_800_to_2500_nm": 27}, "ground_state": {"method": "r²SCAN", "program": "dft", "energy_above_hull_meV_per_atom": 89, "magnetic_order": "none"}, "notes_on_the_results": {"notes": ["The free electrons' plasma energy is 4.00 eV (4.6 across c and 2.3 along c). The plasmon is given for light polarised across c, where the crystal conducts best. That polarisation's ε₁ first rises through zero at 2.63 eV, but with an ε₂ of 7.9 that is too damped to count as a plasmon. The lowest zero that is sharp, or has little loss, is the plasmon at 15.28 eV.", "Up to 8 eV, the mean ε₂ of the transitions between bands has a local peak of 8.0 at 6.4 eV. For light polarised across c, the ε₂ of the transitions between bands is already over 1 at 0.3 eV, the lowest energy that is looked at, so no onset is given. A clear window, in which it stays under 1 just above the plasmon, is looked for only where the plasmon lies under 5 eV.", "At 633 nm, depending on the polarisation, it reflects 53% across c and 59% along c, a contrast of 6 points.", "Between 0.5 and 5 eV, a small sphere of it in water absorbs with its most prominent peak at 2.64 eV, where its cross-section for each volume is 31 μm² per μm³ and ε is −0.51 + 7.1i for the polarisation that absorbs most. By 5 eV that cross-section has risen further, to 41. The sphere's plasmon needs ε₁ near −3.5 and a small ε₂.", "From 6.57 eV to 8 eV, the highest that is looked at, ε₁ is negative for one polarisation and positive for another, and that is the widest of several such stretches. But to count as hyperbolic it has to be larger in size than ε₂ in both, and no such range is 0.05 eV wide. Within that stretch it comes nearest at 7.97 eV, where ε is −1.2 + 6.1i across c and 1.2 + 6.4i along c."]}, "run_times": {"this_property": ["r²SCAN single point with independent-particle optics (10 atoms, 294 k-points, 147-point k-mesh for the optics, 166 bands, k·p interpolation between the k-points): 96 s on 4 vCPUs (AMD EPYC)."]}}